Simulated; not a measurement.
{"title": "A matched pair for the selective deposition of Mo: MoF₆, with no inhibitor, on Mo(110) and on chlorinated HfO₂", "precursor": "MoF₆ [molybdenum hexafluoride]", "co-reactant": "H₂ [hydrogen]", "series": ["Selective deposition: each precursor, with no inhibitor, on two surfaces. The first is bare Mo(110), and the second is chlorinated monoclinic HfO₂(-111), with 2.3 terminal Cl and 6.9 bridging Cl per nm²", "Selective deposition: MoF₆ [molybdenum hexafluoride], with no inhibitor, on two surfaces. The first is bare Mo(110), and the second is each member in turn"], "method": "Plane-wave PAW DFT, on periodic slabs. Learned potentials quenched any glass and proposed the poses and paths, and r²SCAN+rVV10 refined the lowest, so it gives the structures, bond lengths and charges. The other functionals' energies are single points on those structures, with hybrids only where the slab has a gap. A lower pose or path may exist, and only a few sorts of first reaction were searched.", "known_errors": "Such calculations failed our test of whether they predict a measured selectivity. A kinetic rule, which we fixed beforehand, turned their energies into a call of growth on one surface, on the other, or with no selectivity. It was right for 22 of 50 published cases (44%), where always saying “no selectivity” is right for 25. Of the 25 selective cases it got 6 and had 3 backwards, and it called 9 of the other 25 selective. Where all the functionals agreed it was right for 19 of 38. On 24 further cases it got 11, as does that same guess. This tests the slabs, the energies and that rule together, and says nothing of any one energy's accuracy. The simpler comparisons of rates that are given here weren't tested themselves, and neither they nor the methods' agreement should be read as a forecast of whether or where a film grows. Each surface is one small, ideal patch, which is taken to stay as it is. A rate is that of the most reactive site that was found, however scarce, so a face with few such sites can seem as reactive as one with many. Steps, grain boundaries, dirt, later reactions, the precursor's decomposition in the gas and the growth of nuclei are left out, so a ratio of first steps' rates isn't a film's selectivity. This method's transition states missed our check against measurements: r²SCAN+rVV10 put 18 of 19, mostly of small molecules on silicon and metals, lower against the gas than experiments do, and was off by 0.38 eV on average (76% of their mean size, or 3.7 decades in a rate at 250 °C), and rev-vdW-DF2 by 0.30 eV (59%). A second check judged r²SCAN+rVV10's mean errors by pass marks that we fixed beforehand. Its measurements are mostly of small molecules, and its desorptions mostly of weakly bound ones, near 200 K. The 55 free-energy barriers to desorption from metals were 22% off, mostly too high, which passes, but is no better than guessing one value for all (rev-vdW-DF2 was 30% off, mostly too low, and misses). Without Au and Ag r²SCAN+rVV10's error is 32%, which would miss. The 31 on bare oxides and graphite were 18% off, which passes (rev-vdW-DF2 was 29% off, and misses). The 20 prefactors of desorption were 1.5 decades off, mostly too high, which only just passes, but is no better than guessing one value for all. The 16 free-energy barriers to a first reaction on metals were 26% off, mostly too low, which misses (rev-vdW-DF2 was 26% off, mostly too low, and misses). The 14 free-energy barriers to a layer's decomposition on metals were 51% off, mostly too high, which misses, and is no better than guessing one value for all (rev-vdW-DF2 was 50% off, and misses). The worst was four times too high, in a perfect layer that left its fragments no free site, and 3 more layers gave no value. The 10 chances that a precursor reacts at a collision were 4.2 decades off, too high in 8, which misses, and is no better than guessing one value for all (rev-vdW-DF2 was 4.0 decades off, too high in 8, and misses). About half of those references are our estimates from the dose that saturates a face, whereas the calculation is for its best site. The 12 chances that H₂ or CH₄ reacts at a collision with a metal were 1.6 decades off, too high in 12, which passes (rev-vdW-DF2 was 1.0 decades off, too high in 10, and passes). The 43 full layers' densities were 27% off, which misses. On metals the outcome was right for 42 of 43 molecules that react on heating, and 18 of 27 that leave whole, which misses. Another 5 of its slowest cases hadn't ended. No rate was checked for a precursor of Mo, Ru or Hf, on a native oxide, or for any precursor on a layer.", "definitions": "Energies are electronic ones, in eV, with no zero-point term. A binding energy, a top and a reaction energy count from the surface and the molecule apart, and are negative where they lie lower. A reaction's top is its highest saddle, or what stands in for one, and its products may lie higher still. Its barrier is that top above the whole molecule's bound state, as it's given. No barrier was searched between that state and the gas or a path's start, so the desorption barrier is taken as the binding's size. A reaction's values are those of the site where its path was followed, and its product may lie lower at another. A table of the fastest reaction's rates takes each method's own fastest at each temperature. A star marks what is bound to the surface, and ·H a molecule or ligand that has taken up a hydrogen.", "rates": {"about": "Rates are by transition-state theory, from each named method's energies on r²SCAN+rVV10's structures, with a value for each temperature. The spread is the range of the methods' logarithms. rev-vdW-DF2 and optB88-vdW are close kin, so their agreement shows little. Gases are ideal, with their translation, rigid rotation, symmetry number and spin. Calculated vibrations are r²SCAN+rVV10's harmonic ones, of the whole molecule and of the surface's light atoms that it engages. A small imaginary one counts as real, and any under 50 cm⁻¹ is raised to that. Estimated vibrations come from a rule of ours, which turns a gas's rigid motions into soft vibrations and is fitted to calculated ones, so their prefactors are only typical ones. On 919 calculated states, most of them outside that fit, it misses the free energy's thermal part by 12% on average (about 13-fold in a rate at 280 °C), and by far more with bulky ligands, so it's shifted to match a like calculated state where there is one. Every site is taken to cover 0.2 nm², to match the calculated one, to ignore its neighbours and to trap each molecule that strikes it while it's empty. Desorption follows from that by detailed balance. “At once” marks a constant over kT/h, about 10¹³ s⁻¹, where this theory fails and no spread is given. A reaction's rate is how fast an unreacted site is converted for good, if that were its only reaction. A product can fall back until its by-product leaves, or until a further step uses it up, which is assumed to take a second. Only the time that a site spends unreacted is counted, so a rate can exceed that step's. A reaction with no barrier, whose product lies below the bound molecule, is taken straight from the gas, with no wait as that molecule, so its rate is an upper limit. An H atom that splits off an arriving molecule on a metal is assumed not to return. The rate includes the wait for a molecule, so it can't exceed the collisions, and methods that all reach that limit may still differ on the barrier. Tunnelling, other conformers and a weakly bound molecule's free gliding are left out, so the spread isn't the whole error. These are single steps on an ideal face, and not rates of growth.", "celsius": [250, 400, 550], "pressures_Pa": {"precursor": 10, "co-reactant": 100}}, "surfaces": {"Mo(110)": {"is": "bare Mo(110)", "work_function_eV": {"r²SCAN+rVV10": 4.74}}, "chlorinated HfO₂": {"is": "chlorinated monoclinic HfO₂(-111), with 2.3 terminal Cl and 6.9 bridging Cl per nm²", "note": "Its Cl are crowded, as close as about 3 Å, so taking one off also releases strain.", "slab's_band_edges_from_the_vacuum_eV": {"r²SCAN+rVV10": {"highest_filled": -7.85, "lowest_empty": -4.2}, "HSE06-D3(BJ)": {"highest_filled": -8.45, "lowest_empty": -3.81}}}}, "precursor_on_the_clean_surfaces": {"Mo(110)": {"cell": "1.12 nm², 64 atoms before the gas, 3×3 k-points and 570 eV", "whole_molecule": {"held_by": "4 bonds between its F and the face's Mo and 2 bonds between its Mo and the face's Mo", "shortest_distances_Å": {"its F to the face's Mo": 2.07, "its Mo to the face's Mo": 3.21}, "its_most_stretched_bond": "Mo–F, by 13%", "bader_charge_of_the_bound_molecule_e": -1.64, "binding_energy_eV": {"r²SCAN+rVV10": -3.39, "rev-vdW-DF2": -2.59, "optB88-vdW": -2.79, "spread": "0.80 eV (24%)"}, "vibrations": "calculated", "desorption": {"log10_prefactor_per_second_at_400_C": 15.7, "log10_rate_constant_per_second": {"r²SCAN+rVV10": [-15.9, -8.8, -4.3], "rev-vdW-DF2": [-8.1, -2.8, 0.6], "optB88-vdW": [-10.0, -4.3, -0.7], "spread": [7.8, 6.0, 4.9]}}}, "fastest_reaction_by_r²SCAN+rVV10_at_400_C": {"equation": "MoF₆ → MoF₄* + F* + F*", "doubts": ["Some of these results are doubtful; see the notes after them."], "sort": "a reaction in which its Mo–F bond parts", "bader_charge_of_the_gas's_atoms_at_its_end_e": -3.02, "reaction_energy_eV": {"r²SCAN+rVV10": -6.16, "rev-vdW-DF2": -5.26, "optB88-vdW": -5.4, "spread": "0.90 eV (15%)"}, "vibrations": "calculated", "notes_on_the_results": {"doubts": ["No barrier was found on the path to its product, so its rate is an upper limit.", "Its reaction energy is that of a lower form of the product, to which no way was calculated."]}}, "log10_rate_of_the_fastest_reaction_per_site_per_second": {"r²SCAN+rVV10": [4.2, 4.1, 4.1], "rev-vdW-DF2": [4.2, 4.1, 4.1], "optB88-vdW": [4.2, 4.1, 4.1], "spread": [0.0, 0.0, 0.0]}, "other_reactions": [{"equation": "MoF₆ → MoF₄* + F* + F*, in which further bonds part too", "doubts": ["Some of these results are doubtful; see the notes after them."], "r²SCAN+rVV10": {"top_eV": -3.38, "reaction_energy_eV": -6.08}, "notes_on_the_results": {"doubts": ["Bonds other than its own changed too, and the energies include that.", "Its reaction energy is that of a lower form of the product, to which no way was calculated."]}}]}, "chlorinated HfO₂": {"cell": "1.31 nm², 120 atoms before the gas, 1×1 k-points and 570 eV", "whole_molecule": {"held_by": "no bond or hydrogen bond, going by distances", "shortest_distances_Å": {"its F to the face's Cl": 3.04}, "bader_charge_of_the_bound_molecule_e": -0.03, "binding_energy_eV": {"r²SCAN+rVV10": -0.33, "rev-vdW-DF2": -0.24, "optB88-vdW": -0.37, "HSE06-D3(BJ)": -0.41, "ωB97M-V": -0.33, "spread": "0.17 eV (52%)"}, "vibrations": "calculated", "desorption": {"log10_rate_constant_per_second": {"r²SCAN+rVV10": ["at once", "at once", "at once"], "rev-vdW-DF2": ["at once", "at once", "at once"], "optB88-vdW": [12.7, "at once", "at once"], "HSE06-D3(BJ)": [12.4, 13.0, "at once"], "ωB97M-V": ["at once", "at once", "at once"]}}}, "fastest_reaction_by_r²SCAN+rVV10_at_400_C": {"equation": "Cl* + MoF₆ → F* + MoF₅Cl", "doubts": ["Some of these results are doubtful; see the notes after them."], "sort": "a swap of its F for the face's Cl", "lengths_at_its_top_Å": {"Mo–F, parting": 1.92, "Mo–Cl, forming": 2.68, "F–Hf, forming": 2.76}, "barrier_eV": {"r²SCAN+rVV10": 0.76, "rev-vdW-DF2": 0.94, "optB88-vdW": 0.92, "HSE06-D3(BJ)": 0.89, "ωB97M-V": 0.79, "spread": "0.18 eV (24%)"}, "top_eV": {"r²SCAN+rVV10": 0.44, "rev-vdW-DF2": 0.69, "optB88-vdW": 0.54, "HSE06-D3(BJ)": 0.48, "ωB97M-V": 0.46, "spread": "0.25 eV (57%)"}, "reaction_energy_with_the_by_product_in_the_gas_eV": {"r²SCAN+rVV10": 0.02, "rev-vdW-DF2": -0.02, "optB88-vdW": -0.03, "HSE06-D3(BJ)": 0.16, "ωB97M-V": 0.19, "spread": "0.22 eV"}, "desorption_barrier_of_the_by_product_eV": {"r²SCAN+rVV10": 0.39, "rev-vdW-DF2": 0.3, "optB88-vdW": 0.46, "HSE06-D3(BJ)": 0.51, "ωB97M-V": 0.4, "spread": "0.21 eV (54%)"}, "vibrations": "calculated", "log10_prefactor_per_second_at_400_C": 10.3, "notes_on_the_results": {"doubts": ["One of its bonds parts where no saddle was located, so its saddle is that of another stage."]}}, "log10_rate_of_the_fastest_reaction_per_site_per_second": {"r²SCAN+rVV10": [-6.0, -4.8, -4.0], "rev-vdW-DF2": [-8.4, -6.7, -5.6], "optB88-vdW": [-7.0, -5.6, -4.7], "HSE06-D3(BJ)": [-6.4, -5.1, -4.3], "ωB97M-V": [-6.2, -5.0, -4.2], "spread": [2.4, 1.9, 1.6]}}}, "co_reactant_on_the_clean_surface": {"Mo(110)": {"cell": "1.12 nm², 64 atoms before the gas, 3×3 k-points and 510 eV", "whole_molecule": {"held_by": "2 bonds between its H and the face's Mo", "shortest_distances_Å": {"its H to the face's Mo": 1.88}, "its_most_stretched_bond": "H–H, by 17%", "bader_charge_of_the_bound_molecule_e": -0.17, "binding_energy_eV": {"r²SCAN+rVV10": -0.5, "rev-vdW-DF2": -0.4, "optB88-vdW": -0.35, "spread": "0.15 eV (30%)"}, "vibrations": "calculated", "desorption": {"log10_prefactor_per_second_at_400_C": 14.4, "log10_rate_constant_per_second": {"r²SCAN+rVV10": [10.2, 11.2, 11.7], "rev-vdW-DF2": [11.1, 11.9, 12.3], "optB88-vdW": [11.6, 12.3, 12.6], "spread": [1.4, 1.1, 0.9]}}}, "fastest_reaction_by_r²SCAN+rVV10_at_400_C": {"equation": "H₂ → H* + H*", "doubts": ["Some of these results are doubtful; see the notes after them."], "sort": "scission of its H–H bond", "lengths_at_its_top_Å": {"H–H, parting": 1.06}, "bader_charge_of_the_gas's_atoms_at_its_end_e": -0.98, "barrier_eV": {"r²SCAN+rVV10": 0.05, "rev-vdW-DF2": 0.07, "optB88-vdW": 0.08, "spread": "0.03 eV"}, "top_eV": {"r²SCAN+rVV10": -0.45, "rev-vdW-DF2": -0.34, "optB88-vdW": -0.27, "spread": "0.18 eV (40%)"}, "reaction_energy_eV": {"r²SCAN+rVV10": -1.62, "rev-vdW-DF2": -1.41, "optB88-vdW": -1.33, "spread": "0.29 eV (18%)"}, "vibrations": "calculated", "log10_prefactor_per_second_at_400_C": 13.0, "notes_on_the_results": {"doubts": ["By r²SCAN+rVV10 at 400 °C its H could return within a second, so its rate holds only if that H is carried off."]}}, "log10_rate_of_the_fastest_reaction_per_site_per_second": {"r²SCAN+rVV10": [6.2, 6.2, 6.1], "rev-vdW-DF2": [6.2, 6.1, 6.0], "optB88-vdW": [6.2, 6.0, 5.9], "spread": [0.0, 0.2, 0.2]}}}, "comparison": {"about": "These are calculated steps on ideal slabs, and no forecast of whether or where a film grows, even where the methods agree. A rule that we built on such steps called 22 of 50 published cases of selective deposition rightly (44%), where always saying “no selectivity” gets 25. What follows comes from the same states as the rates above. The precursor's uptake is how often an empty site gains it for at least a second. Where the bound molecule stays that long, every collision is assumed to count, less any that a calculated saddle before that state turns back. Otherwise it's the collisions times the chance of its likeliest reaction that leaves its central atom there. It has a range where a product can fall back or carry that atom off, or where the whole molecule, if it ignored its neighbours, would fill most sites but leaves within a second, as the further step that uses that state up takes a second or no time. Where r²SCAN+rVV10 has a by-product leave within that second, its calculated exit is the further step, and gives no range.", "at_400_C": "By r²SCAN+rVV10, on Mo(110) the precursor binds by 3.4 eV and stays, and is assumed to be taken up at every collision, which is an upper limit, as any barrier on its way in is left out. On chlorinated HfO₂ the precursor soon desorbs, and has no reaction, as far as our few DFT runs show, that leaves its central atom there."}, "run_times": {"about": "Measured hours of all the calculations that this pair draws on, most of which other records share. A card is a GPU.", "programs": ["dft", "dft", "PET-MAD-S 1.6.0", "simple-dftd3 1.7"], "r²SCAN+rVV10": {"core_hours": 976.89}, "rev-vdW-DF2": {"core_hours": 44.5}, "optB88-vdW": {"core_hours": 55.46}, "HSE06-D3(BJ)": {"core_hours": 32.69}, "ωB97M-V": {"core_hours": 139.12}, "searches, and other runs": {"core_hours": 93.25, "card_hours": 0.04}}}